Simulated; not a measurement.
{"formula": "Rb2BeO2", "space_group": "P2_1/c", "property": "band gap", "method": {"name": "HSE06, without phonons or spin–orbit coupling, but for the values that name the coupling", "program": "dft", "known_error": "In our tests on four oxides of alkali or alkaline-earth metals to which it gave over 4 eV, HSE06 was 1.0 to 1.7 eV narrower than the measured band gap."}, "notes": ["Coordinates of k are in the reciprocal axes of the conventional cell.", "In hindsight, the tests on four oxides probably overstate HSE06's error by about a fifth, since for Li₂O and CaO they set its indirect gap against a measured one that is probably direct. With its direct gaps for those two, HSE06 is about 0.8 to 1.35 eV too narrow."], "values": {"band_gap_eV": 4.29, "gap_type": "indirect", "valence_top_at": "zone-boundary point k = (0.5, 0, −1)", "conduction_bottom_at": "Γ", "least_direct_gap_eV": 4.38, "least_direct_gap_at": "Γ", "band_gap_with_spin_orbit_eV": 4.29}, "structure": {"cell": {"a": 7.467, "b": 5.892, "c": 11.185, "beta": 132.25}, "sites": [["Rb", "4e", 0.0381, 0.1473, 0.3862], ["Rb", "4e", 0.3513, 0.0633, 0.2504], ["Be", "4e", 0.3578, 0.5787, 0.4783], ["O", "4e", 0.1474, 0.6853, 0.4463], ["O", "4e", 0.4732, 0.6253, 0.4024]], "relaxed_in": "r²SCAN", "starting_structure": "a calculated one from the Open Quantum Materials Database"}, "ground_state": {"method": "r²SCAN", "program": "dft", "energy_above_hull_meV_per_atom": 0, "band_gap_eV": 3.42, "magnetic_order": "none"}, "notes_on_the_results": {"notes": ["Spin–orbit coupling doesn't change the gap in r²SCAN on this structure, and so is taken not to change HSE06's."]}, "run_times": {"this_property": ["HSE06 single point with band energies (20 atoms, 18 k-points, bands at 6 k-points): 27 s on 16 vCPUs (Intel Xeon).", "r²SCAN+SOC single point with band energies (20 atoms, 24 k-points, with a search for the band edges over many further k-points): 17 s on 16 vCPUs (Intel Xeon).", "Together these used 12 vCPU-minutes.", "Of these, the runs added for a study of the band edges with spin–orbit coupling (methods run: r²SCAN+SOC) used 4.5 vCPU-minutes.", "A calculation may also rest on runs that weren't added for it."]}}